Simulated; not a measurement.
{"formula": "LiMnO4", "space_group": "Cmcm", "property": "elastic stiffness", "method": {"name": "r²SCAN, from the stresses under strains of about 1% with the atoms relaxed, at 0 K", "program": "dft", "known_error": "In our tests of r²SCAN on semiconductors and insulators without moments, the bulk modulus was typically 6% from the measured one (167 crystals), and the shear modulus 4%, mostly too high (57)."}, "notes": ["The constants are the independent ones, in Voigt's notation, with x along a and y in the plane of a and b.", "The first three moduli are a polycrystal's, as Hill's means of Reuss's and Voigt's bounds, and they give the sound speeds and the Debye temperature. The hydrostatic bulk modulus is a single crystal's, in the limit of zero pressure. The minimum conductivity is Cahill's estimate of what vibrations alone would carry in the same solid fully disordered, at high temperature, and isn't the crystal's.", "An elastically stable crystal can still have unstable vibrations.", "The remaining notes are on the crystal's structure and ground state.", "The gap in r²SCAN is typically 20 to 30% too narrow, by our tests."], "values": {"bulk_modulus_GPa": 32.3, "shear_modulus_GPa": 23.0, "young_modulus_GPa": 55.8, "poisson_ratio": 0.21, "elastically_stable": true, "elastic_constants_GPa": {"C11": 99.5, "C12": 22.3, "C13": 19.8, "C22": 63.5, "C23": 13.9, "C33": 39.8, "C44": 22.9, "C55": 27.1, "C66": 20.1}, "density_g_per_cm3": 2.93, "hydrostatic_bulk_modulus_GPa": 29.7, "bulk_modulus_bounds_GPa": [29.7, 35.0], "shear_modulus_bounds_GPa": [22.2, 23.8], "universal_anisotropy_index": 0.54, "bulk_over_shear_modulus": 1.41, "young_moduli_along_x_y_z_GPa": [85.6, 56.0, 34.3], "linear_compressibilities_along_x_y_z_per_TPa": [3.88, 10.1, 19.7], "longitudinal_sound_speed_km_per_s": 4.64, "transverse_sound_speed_km_per_s": 2.8, "mean_sound_speed_km_per_s": 3.1, "debye_temperature_K": 404, "minimum_lattice_thermal_conductivity_W_per_m_K": 1.1}, "structure": {"cell": {"a": 5.464, "b": 8.282, "c": 6.301}, "sites": [["Li", "4a", 0, 0, 0], ["Mn", "4c", 0, 0.3581, 0.25], ["O", "8f", 0, 0.2484, 0.0447], ["O", "8g", 0.2409, 0.4702, 0.25]], "relaxed_in": "r²SCAN", "starting_structure": "a measured one from the Crystallography Open Database"}, "ground_state": {"method": "r²SCAN", "program": "dft", "energy_above_hull_meV_per_atom": 146, "magnetic_order": "none"}, "run_times": {"this_property": ["r²SCAN relaxation in a fixed cell for the elastic constants, 7 runs (12 atoms, 144 k-points): from 5 s (1 step) to 11 s (5 steps) on 16 vCPUs (AMD EPYC), summing to 60 s."]}}